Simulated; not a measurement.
{"title": "Diffusion of Zn through hexagonal NbN, by N vacancies", "series": ["Guests in hexagonal NbN, on the N site", "Zn in conducting nitrides, on a non-metal's site"], "method": "Plane-wave PAW DFT in our DFT code, in a neutral periodic cell of the ideal crystal, of fixed size, at 0 K, with no zero-point energy or spin–orbit coupling. The learned potential PET-OMat-S 1.0 proposed starting structures, and gives none of the values. r²SCAN relaxed them with quicker settings: a 2×2×2 k-mesh, a smearing of 0.2 eV, coarser grids, larger cores for a host's late metals, and plane waves that fade out around 390 eV. r²SCAN's energies are single points at those structures, on a 6×6×6 mesh (interpolated from a coarser one) with that cutoff at 510 eV and a search for lower electronic and magnetic states, and are extrapolated from a smearing of 0.1 eV to none. PBEsol, RPBE and optB86b-vdW gave single points on the coarse mesh, with spin only where r²SCAN has moments and with those structures stretched to each one's own lattice, and take r²SCAN's correction for the mesh.", "search": "The potential found 9 forms and tried 46 paths between them. r²SCAN then made 11 relaxations, screened the saddles that could matter by single points, and made 7 climbing-image elastic bands, from bent starts. No saddle's vibrations were calculated. The search allows one vacancy, within 5.2 Å of the guest, and at most one host atom on a wrong site, so it leaves out clusters of vacancies. This is diffusion through the perfect lattice, while in a real film grain boundaries are often much faster.", "definitions": "The migration barrier is the highest saddle of the lowest path found on which the guest can travel without end, over the defect's lowest form. The pair has to travel as a whole, so the vacancy must also get round the guest, or leave it and come back. A binding energy is positive where the two attract. The activation energies are the highest saddle over the lone guest on its site, with and without the cost of making the vacancy, and hold at low temperature while few guests are paired. But where a vacancy costs less than the binding energy, most guests on these sites are paired in equilibrium, so the one with equilibrium vacancies counts from the pair, and equals the migration barrier. Clusters aren't allowed for. A guest that prefers another sort of site has to pay that difference too. A removed host atom goes to a reservoir at either of two limits. Each is where the host meets that pure element (body-centred cubic Nb; N₂ gas) or, if that comes first, where the other element's vacancies cost nothing. Each method has its own limits, which are named as in r²SCAN. These are outer bounds, which ignore antisites, the host's other compounds and any that the guest would form. A relaxation volume is by how much the defect would swell the crystal at a fixed shape (which the bulk modulus also assumes), and directions are on the conventional cell's three axes.", "known_errors": "Against measurements, the main method's activation energies with equilibrium vacancies, taken at a pure element's chemical potential or midway between the two and not at these records' narrower limits, were 51% off on average (2.25 eV, and at worst 101% too high, for Mo in MoSi₂) for 10 cases in TiC, ZrC, NbC, NiAl, MoSi₂, TiSi₂, CoSi₂ and TiN, and 9 were too high. That misses our mark for the values. The other functionals erred alike. The cell's size and the search's limits explain a part. The rest, which wasn't tested, is probably that real samples are off stoichiometry, and diffuse by clusters of defects or along boundaries. So diffusion in a real film may be many decades faster. The barrier wasn't checked apart from the other terms. In tests, a final mesh 1.6 times as dense moved 9 barriers by 0.01 eV on average (0.4% of their size, and 0.03 eV at most), and 21 vacancies' formation energies by 0.03 eV on average (1.4% of their size, and 0.13 eV at most). Cells of twice the size moved 14 barriers by 0.09 eV on average (3.0% of their size, and 0.39 eV at most), and 12 vacancies' formation energies by 0.07 eV on average (2.3% of their size, and 0.29 eV at most). VASP in our DFT code's place moved 7 barriers by 0.01 eV on average (0.3% of their size, and 0.02 eV at most), and 4 vacancies' formation energies by 0.01 eV on average (0.3% of their size, and 0.02 eV at most). The search can miss a lower path or form. Of 53 routes that a test searched again, twice as hard and with other potentials, 4 ended with a saddle or a resting form over 0.1 eV lower, and 2 with one that much higher, by up to 23% of the barrier. Binding energies are less sure in proportion. The denser mesh moved 7 of them by 0.03 eV on average (9% of their size, and 0.06 eV at most), and the larger cells moved 10 by 0.04 eV (10%, and 0.14 eV at most).", "host": {"name": "hexagonal NbN", "structure": "WC type", "space_group": "P-6m2 (187)", "r²SCAN lattice constants, Å": [2.953, 2.953, 2.876], "r²SCAN bulk modulus, GPa": 332, "supercell": "128 sites, at least 11.5 Å from their images", "formation energy, eV per atom": {"r²SCAN": -1.33, "PBEsol": -1.33, "RPBE": -0.95, "optB86b-vdW": -1.34}, "r²SCAN mean Bader charges, e": {"Nb": 1.59, "N": -1.59}, "r²SCAN chemical potentials, in eV from the pure elements'": {"Nb-rich": {"Nb": 0.0, "N": -2.66}, "N-rich": {"Nb": -2.66, "N": 0.0}}}, "values": {"migration barrier, eV": {"r²SCAN": 3.1, "PBEsol": 2.8, "RPBE": 2.69, "optB86b-vdW": 2.82}, "vacancy's formation energy, eV": {"against pure N": {"r²SCAN": 4.62, "PBEsol": 4.64, "RPBE": 3.73, "optB86b-vdW": 4.63}, "Nb-rich": {"r²SCAN": 1.96, "PBEsol": 1.97, "RPBE": 1.82, "optB86b-vdW": 1.96}, "N-rich": {"r²SCAN": 4.62, "PBEsol": 4.64, "RPBE": 3.73, "optB86b-vdW": 4.63}}, "activation energy with equilibrium vacancies, eV": {"Nb-rich": {"r²SCAN": 4.46, "PBEsol": 4.19, "RPBE": 3.95, "optB86b-vdW": 4.21}, "N-rich": {"r²SCAN": 7.12, "PBEsol": 6.85, "RPBE": 5.86, "optB86b-vdW": 6.88}}, "binding energy of the lowest pair, eV": {"r²SCAN": 0.6, "PBEsol": 0.58, "RPBE": 0.56, "optB86b-vdW": 0.58}, "activation energy at a fixed concentration of vacancies, eV": {"r²SCAN": 2.5, "PBEsol": 2.21, "RPBE": 2.13, "optB86b-vdW": 2.25}, "r²SCAN binding energy of a pair 5.11 Å apart, partly with the quicker settings, eV": 0.14, "the path's highest hop that moves the guest": {"in which": "the guest moves 1.56 Å", "its top over the lowest pair, eV": {"r²SCAN": 0.81, "PBEsol": 0.96, "RPBE": 0.81, "optB86b-vdW": 0.93}}, "directions": "That barrier is for travel within the (0 0 1) plane or any equivalent. A vacancy that goes further than 5.2 Å from the guest wasn't tried, and might open more directions at that barrier.", "migration barrier in all three dimensions (an upper bound), eV": {"r²SCAN": 5.37, "PBEsol": 5.34, "RPBE": 4.8, "optB86b-vdW": 5.23}, "agreement": "r²SCAN, PBEsol, RPBE and optB86b-vdW put the migration barrier from 2.69 to 3.10 eV, a spread of 13% of r²SCAN's value."}, "rates": {"about": "Each is log₁₀ of a rate in s⁻¹, as ν exp(−E/kT) with that functional's energy. ν is 11 THz, the frequency in a sine-shaped well of the limiting hop's r²SCAN height, length and mass. That leaves out the entropy and the number of equivalent hops, which can add two or more decades, and an error of 0.1 eV is 0.75 decades at 400 °C.", "one pair's passages over the highest saddle": {"100 °C": {"r²SCAN": -28.8, "PBEsol": -24.7, "RPBE": -23.3, "optB86b-vdW": -25.1}, "400 °C": {"r²SCAN": -10.2, "PBEsol": -7.9, "RPBE": -7.1, "optB86b-vdW": -8.1}, "800 °C": {"r²SCAN": -1.5, "PBEsol": -0.1, "RPBE": 0.4, "optB86b-vdW": -0.2}}}, "the lowest form, in r²SCAN": {"form": "The guest is on a site of N, 0.11 Å from its centre. Empty site: N (2.8 Å from the guest).", "guest's nearest atoms' distances, Å": {"Nb": [2.33, 2.33, 2.36, 2.36, 2.4, 2.4], "N": [2.92, 2.92, 2.94, 2.95]}, "guest's Bader charge, e": -0.77, "guest's Bader volume, Å³": 13.0, "guest's moment, μB": 0.0, "relaxation volume, Å³": 11.1, "atoms around the guest (x y z from it, Å)": "Nb 1.48 0.94 -1.53; Nb 1.48 0.94 1.53; Nb -0.11 -1.82 -1.50; Nb -0.11 -1.82 1.50; Nb -1.66 0.88 1.49; Nb -1.66 0.88 -1.49; N -0.11 0.00 -2.92; N -0.11 0.00 2.92; N 1.42 2.58 0.00; N 1.36 -2.62 0.00; N -1.61 2.57 0.00; N -1.59 -2.60 0.00; N -3.09 0.01 0.00"}, "the highest saddle, in r²SCAN": {"on a hop in which": "an atom of N moves 2.94 Å", "that atom's nearest atoms' distances, Å": {"Nb": [2.02, 2.02, 2.34, 2.34, 2.34, 2.34], "N": [2.24]}, "guest's nearest atoms' distances, Å": {"Nb": [2.31, 2.31, 2.4, 2.4, 2.4, 2.4], "N": [2.95, 2.95, 2.96, 2.99, 2.99]}, "guest's Bader charge, e": -0.82, "guest's Bader volume, Å³": 13.5, "guest's moment, μB": 0.0, "relaxation volume, Å³": 13.5, "atoms around the guest (x y z from it, Å)": "Nb 1.46 0.84 -1.57; Nb 1.46 0.84 1.57; Nb -1.70 0.80 1.50; Nb -1.70 0.80 -1.50; Nb -0.15 -1.87 1.50; Nb -0.15 -1.87 -1.50; N -0.16 -0.09 2.94; N -0.16 -0.09 -2.94; N 2.57 1.48 0.00; N 1.33 -2.67 0.00; N -1.65 2.49 0.00; N -3.13 -0.06 0.00; N -1.62 -2.68 0.00"}, "path": {"about": "Energies here are r²SCAN's with the quicker settings, over form A, which is the lowest with the final ones. These hops can be repeated without end, and each round advances the guest by 2.56 Å along [1 2 0] on average.", "forms": {"A": {"energy, eV": 0.0, "form": "The guest is on a site of N, 0.11 Å from its centre. Empty site: N (2.8 Å from the guest)."}, "B": {"energy, eV": 2.27, "form": "The guest is on a site of N, 0.09 Å from its centre. Empty or shared sites: N (3.0 Å from the guest), N (3.0 Å from the guest). An atom of N lies off the sites, 1.9 Å from the guest."}, "C": {"energy, eV": 0.85, "form": "The guest lies off the sites, 1.55 Å from the nearest. Empty sites: N (1.5 Å from the guest), N (1.7 Å from the guest)."}}, "hops": [{"from": "A", "to": "B", "in which": "an atom of N moves 1.7 Å", "top, eV": 2.66}, {"from": "B", "to": "A", "in which": "an atom of N moves 1.7 Å", "top, eV": 2.66}, {"from": "A", "to": "C", "in which": "the guest moves 1.56 Å", "top, eV": 0.86}, {"from": "C", "to": "A", "in which": "the guest moves 1.56 Å", "top, eV": 0.86}, {"from": "A", "to": "A", "in which": "an atom of N moves 2.94 Å", "top, eV": 3.14}]}, "run_times": ["r²SCAN relaxation of the perfect supercell, in our DFT code (128 atoms): 78 s on 16 vCPUs (AMD EPYC).", "r²SCAN single points at the full cutoff, on the fine mesh with a search for lower electronic states, and on the coarse mesh, in our DFT code, 2 runs (127 to 128 atoms): 504 to 542 s each on 16 vCPUs (AMD EPYC).", "single points in PBEsol, RPBE, optB86b-vdW, in our DFT code, 2 runs (127 to 128 atoms): 111 to 119 s each on 8 vCPUs (AMD EPYC).", "relaxations of a reference crystal or molecule in each functional, in our DFT code, 8 runs (1 to 2 atoms): 7 to 19 s each on 8 vCPUs (AMD EPYC).", "a search for forms and paths with the learned potential PET-OMat-S 1.0, which only proposes structures (127 atoms): 552 s on 8 vCPUs (AMD EPYC).", "a stretch of the search for the lowest path, which is many r²SCAN relaxations and elastic bands, in our DFT code (127 atoms): 173 s on one H100.", "r²SCAN single points at the full cutoff, on the fine mesh with a search for lower electronic states, and on the coarse mesh, in our DFT code, 5 runs (127 to 128 atoms): 37 to 73 s each on one H100.", "single points in PBEsol, RPBE, optB86b-vdW, in our DFT code, 2 runs (127 to 128 atoms): 16 to 69 s each on one H100.", "a search for single sites' forms with the learned potential PET-OMat-S 1.0, which only proposes structures, 2 runs (127 to 128 atoms): 70 to 200 s each on 4 vCPUs (AMD EPYC, Intel Xeon).", "r²SCAN relaxations of one site, in our DFT code, 2 runs (127 to 128 atoms): 66 to 94 s each on 8 vCPUs (AMD EPYC, AMD EPYC 9755)."]}